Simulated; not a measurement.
{"formula": "CsZn4(BO3)3", "space_group": "P2/c", "property": "spin–orbit splittings at the band edges", "method": {"name": "r²SCAN with spin–orbit coupling", "program": "dft", "known_error": "In our tests on 11 semiconductors with no atom heavier than tellurium, r²SCAN's split-off energies were typically 5% under the measured ones (in Carrier and Wei, arXiv:cond-mat/0403409), while its gaps are usually too narrow, and its spin splittings have had only one test against measurement (Sakano et al., arXiv:1205.3005)."}, "notes": ["The bands, and so the gap, were made self-consistent with spin–orbit coupling, with no atom moved.", "The crystal has an inversion, which with time reversal keeps every level twofold, so no band's spins are split.", "Coordinates of k are in the reciprocal axes of the conventional cell.", "The remaining notes are on the crystal's structure and ground state.", "The gap in r²SCAN is typically 20 to 30% too narrow, by our tests."], "values": {"r²SCAN_gap_without_the_coupling_eV": 3.5, "r²SCAN_gap_with_the_coupling_eV": 3.5, "valence_top_at": "zone-boundary point k = (0.5, 0.5, 0)", "conduction_bottom_at": "Γ", "valence_spin_splitting_meV": 0, "valence_spin_splitting_coefficient_α_eV_Å": 0, "conduction_spin_splitting_meV": 0, "conduction_spin_splitting_coefficient_α_eV_Å": 0}, "structure": {"cell": {"a": 6.859, "b": 5.015, "c": 12.951, "beta": 92.51}, "sites": [["Cs", "2e", 0, 0.24, 0.25], ["Zn", "4g", 0.212, 0.3333, 0.5609], ["Zn", "4g", 0.4867, 0.1468, 0.1263], ["B", "2f", 0.5, 0.6517, 0.25], ["B", "4g", 0.193, 0.1534, 0.958], ["O", "2f", 0.5, 0.3753, 0.25], ["O", "4g", 0.044, 0.2482, 0.8981], ["O", "4g", 0.271, 0.1017, 0.4426], ["O", "4g", 0.2769, 0.2981, 0.04], ["O", "4g", 0.4055, 0.2107, 0.6707]], "relaxed_in": "r²SCAN", "starting_structure": "a calculated one from the Materials Project"}, "ground_state": {"method": "r²SCAN", "program": "dft", "energy_above_hull_meV_per_atom": 2, "magnetic_order": "none"}, "notes_on_the_results": {"notes": ["Without the coupling, neither edge is a threefold level that lies clear of the other bands, so no split-off energy is given."]}, "run_times": {"this_property": ["r²SCAN+SOC single point with band energies (34 atoms, 24 k-points, with a search for the band edges over many further k-points): 31 s on 16 vCPUs (AMD EPYC)."]}}